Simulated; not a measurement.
{"formula": "SrIrF6", "space_group": "P-1", "property": "band gap", "method": {"name": "HSE06, without phonons or spin–orbit coupling", "program": "The DFT code (and the DFT code for the ground state's spin–orbit coupling)", "known_error": "In our one test on a magnet of a 4d or 5d metal HSE06's gap was about 2 eV wider than the measured one, and in 44 magnetic insulators of 3d metals it missed by 0.7 eV on average."}, "notes": ["The least direct gap is taken within one spin.", "HSE06's band edges were sought on its k-mesh, at points where the ground state's bands lie at or near their edges, and where its own levels pointed to a narrower gap. So a place that symmetry doesn't fix is usually taken from those bands, and is only rough.", "Spin–orbit coupling, which is left out, may change this gap.", "An atomic sphere holds only a third to three quarters of a 4d or 5d ion's spin.", "Coordinates of k are in the reciprocal axes of the conventional cell.", "The remaining notes are on the crystal's structure and ground state.", "The magnetic orders were compared without spin–orbit coupling, which is strong on Ir, and can change which is lowest.", "r²SCAN can choose the wrong magnetic order, or give one to a crystal that really has none."], "caution": "The crystal's structure or ground state is in some doubt; see the notes after the results.", "values": {"band_gap_eV": 2.14, "gap_type": "indirect", "valence_top_at": "near k = (0, 0.33, 0.41)", "conduction_bottom_at": "zone-boundary point k = (0.5, −0.5, 0)", "least_direct_gap_eV": 2.23, "least_direct_gap_at": "zone-boundary point k = (0.5, −0.5, 0)", "band_gap_with_spin_orbit_eV": null, "sizes_of_the_largest_moments_within_atomic_spheres_μB": {"Ir": 0.54}}, "structure": {"cell": {"a": 4.599, "b": 4.791, "c": 4.821, "alpha": 97.49, "beta": 97.37, "gamma": 97.99}, "sites": [["Sr", "1a", 0, 0, 0], ["Ir", "1h", 0.5, 0.5, 0.5], ["F", "2i", 0.1553, 0.5602, 0.2567], ["F", "2i", 0.2589, 0.1587, 0.5621], ["F", "2i", 0.4436, 0.75, 0.8434]], "relaxed_in": "r²SCAN", "starting_structure": "a guess, made by putting other elements into another crystal's structure, and relaxing or resizing it with learned potentials"}, "ground_state": {"method": "r²SCAN", "program": "The DFT code, and the DFT code for spin–orbit coupling, in r²SCAN's locally collinear form", "energy_above_hull_meV_per_atom": 0, "band_gap_eV": 0.56, "band_gap_with_spin_orbit_eV": 0.75, "magnetic_order": "ferromagnetic", "kind_of_order_is_decided_in_this_method": false}, "notes_on_the_results": {"notes": ["Both edges belong to the minority spin.", "HSE06 with spin–orbit coupling isn't set up here for magnets. The change that the coupling makes in r²SCAN would leave a gap of 2.33 eV, but what it does to this partly filled shell there needn't hold in HSE06.", "The remaining notes are on the crystal's structure and ground state.", "The crystal's relaxation began in space group R-3 with 8 atoms in the primitive cell, and didn't keep that symmetry.", "The magnetic order is undecided, since the lowest states are too close to rank with confidence.", "Spin–orbit coupling takes the ground state's largest spin moment from 0.52 to 0.09 μB.", "The two runs' gaps are 0.77 eV with the coupling and 0.58 eV without it, and the gap that is given adds that change to the ground state's own. The spins' common axis was held where it started, and another may be lower in energy.", "With spin–orbit coupling, Ir's spin density can point many ways within each atom, and r²SCAN has no unique form for that. The run with it takes the locally collinear form, which follows the spin's direction at each point. The gap and Ir's spin can depend strongly on that choice, and on the code. The projected form, which is the DFT code's default and takes only the spin along one axis, tends to give narrower gaps, and the multicollinear form wider ones. None is known to be the most accurate."]}, "run_times": {"this_property": ["HSE06 single point with band energies (8 atoms, 75 k-points, bands at 10 k-points, spin-polarised): 26 s on 16 vCPUs (AMD EPYC)."]}}